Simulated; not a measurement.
{"material": "amorphous SiO₂/largely crystalline HfO₂ with an oxide layer of 75% Sr and 25% Al", "family": "dipole layers between amorphous silica and largely crystalline hafnia", "design": {"dopant": "Al", "codopant": "Sr", "share": 75}, "added_cations_1e14_per_cm2": {"Al": 1.81, "Sr": 5.44}, "method": "Learned potentials made this structure. NEP89 quenched the two films, and PET-MAD relaxed them, and then, with every mass set to 25 u, melted the middle of the stack at 5000 K, held it at 3200 K for 4.5 ps, cooled it to 1400 K in 9 ps and then to 100 K, and relaxed it. r²SCAN at 500 eV (PAW, Γ point, dipole correction) then relaxed it for up to 12 steps, towards 0.12 eV/Å. Atoms tagged 0 stayed where the potentials put them, and those tagged 2 moved as one body. The undoped stacks' and crystalline oxides' values were calculated beforehand in the DFT code, with the same PAW files. A threshold shift is the vacuum step of a blank, which is the same stack with a layer of HfO₂, less this stack's.", "check_against_measurements": "This method missed its check: for six elements, differences between mean shifts were 0.32 V off, where 0.25 was allowed and predicting no change gives 0.44. That supports a large change's direction, and not its size. The other quantities are unchecked. Measured with Al alone, in other stacks: +40 mV for each 10¹⁴/cm² (Suarez-Segovia et al., IEEE Electron Device Letters), and +0.12 V for 0.56 nm of its oxide (Zheng et al., IEEE Transactions on Electron Devices, 2022). Measured with Sr alone, in other stacks: the most negative of five caps of unknown dose (Kirsch et al., Applied Physics Letters, 2008), whose shifts were 0.25 to 0.6 V in size (Sivasubramani et al., VLSI Symposium 2007).", "limits": "There is no silicon channel, gate metal or fixed charge, and the layer was put at the interface by hand. The potentials have no explicit long-range electrostatics. PET-MAD's energies favour large dipoles more than r²SCAN's do, so it probably exaggerates differences between layers. The slab's free faces can set its gap. The melt's height is fixed by an assumed volume for each oxide, which the added thickness mostly repeats.", "note": "This is one small glass. Its step scatters from glass to glass by 0.6 to 1.2 V, depending on the layer, so only the mean of many is a prediction. A state's shares are as the DFT code divides it among the atoms, and another division would give other shares.", "zero_of_the_shifts": "The blank only adds HfO₂ to HfO₂, which should shift nothing, yet its vacuum step lies 0.26 ± 0.05 V from that of the stack with no layer, for an unknown cause. So the zero of these shifts is unsure by about that much, and those from the blank were mostly more negative than the measured ones.", "threshold_shift_of_all_cells_V": {"mean": -0.864, "standard_error": 0.083, "cells": 128, "mean_from_the_stack_with_no_layer": -0.599}, "r2SCAN": {"vacuum_step_hafnia_less_silica_eV": 0.667, "slab_gap_eV": 3.566, "highest_filled_state_shares": {"O": 0.96, "Si": 0.0, "Hf": 0.04, "Al": 0.0, "Sr": 0.0}, "lowest_empty_state_shares": {"O": 0.7, "Si": 0.28, "Hf": 0.0, "Al": 0.0, "Sr": 0.02}, "threshold_shift_V": -2.343, "largest_force_left_eV_per_angstrom": 0.068, "dopants": {"Al": {"effective_coordination_number": 3.91, "oxygen_bond_angstrom": 1.776, "share_of_its_oxygens_on_Si": 0.0, "share_of_its_oxygens_on_Hf": 0.83}, "Sr": {"effective_coordination_number": 6.04, "oxygen_bond_angstrom": 2.57, "share_of_its_oxygens_on_Si": 0.46, "share_of_its_oxygens_on_Hf": 0.57}}, "Si_O_Si_bridges": 44, "oxygens_on_one_Si": 8, "O_O_bonds": 0}, "structure_from_the_learned_potentials": {"cell_angstrom": [10.5, 10.5, 29.0], "elements": "O O O O Si O O Si Si Si O O Si O O O O Si Si O O O O O Si Si O Si O O O O O Si Si Si O Si Si Si Si O O O O O O Si O O O O O O O O O O Si Si Si O O Si O O Si O O O Si O O O Hf O O Hf O O O Hf O O Hf O Hf Hf O O O O Hf Hf Hf O O O Hf Hf O O O O O O O Hf Hf Hf Hf O O Hf Hf O O O O Hf O O Hf Hf O Hf O Hf O O O Hf O O O O O O Hf O O O O O O O O O Al Sr Al Sr O Sr Sr Sr Sr O O O O", "tags": "01001011111001110110111010011010100000000111001001101010000100000110111021211212122221222112111221122222221111111222111112112112121212122222121111111111111111111", "positions_angstrom": [[6.782, 2.084, 7.546], [8.259, 8.114, 11.066], [2.41, 1.189, 8.344], [6.141, 0.869, 5.307], [9.709, 1.614, 14.163], [6.708, 7.78, 6.575], [7.815, 6.423, 13.301], [10.467, 1.946, 11.016], [0.135, 4.97, 9.829], [7.502, 7.802, 12.513], [0.922, 5.407, 13.207], [4.824, 8.987, 5.428], [7.979, 6.825, 6.993], [5.017, 2.25, 12.056], [4.571, 6.197, 9.934], [8.251, 2.289, 14.32], [10.348, 5.186, 8.229], [2.419, 0.457, 9.785], [8.375, 6.995, 9.889], [9.706, 1.882, 7.949], [1.427, 1.332, 10.723], [10.432, 8.046, 13.876], [10.148, 1.974, 12.577], [5.014, 4.557, 7.744], [5.197, 0.809, 11.255], [10.426, 5.354, 6.613], [1.465, 5.712, 6.161], [2.131, 5.419, 12.147], [2.045, 9.406, 9.444], [2.702, 5.34, 8.439], [10.253, 3.472, 10.426], [10.083, 3.88, 6.057], [0.254, 2.419, 15.044], [9.359, 0.531, 8.783], [7.016, 2.098, 5.934], [4.957, 0.007, 6.035], [5.346, 5.989, 5.485], [6.513, 0.741, 8.404], [1.21, 9.049, 8.067], [5.143, 7.518, 6.095], [9.977, 2.309, 6.403], [7.061, 6.054, 10.116], [8.889, 8.246, 15.919], [9.555, 6.013, 10.444], [9.336, 6.486, 6.118], [7.905, 10.429, 8.422], [3.744, 0.317, 10.681], [2.366, 6.455, 7.312], [0.948, 1.643, 6.068], [5.606, 10.326, 12.408], [6.096, 1.066, 9.929], [7.331, 5.355, 7.183], [1.505, 5.319, 10.626], [8.602, 1.874, 5.594], [4.104, 3.615, 10.03], [1.222, 7.476, 7.857], [6.362, 3.542, 5.534], [3.753, 7.246, 6.958], [2.174, 0.802, 6.748], [5.736, 6.189, 11.052], [5.979, 4.816, 6.463], [10.334, 9.829, 8.342], [5.356, 10.391, 7.633], [4.13, 4.898, 9.06], [1.809, 9.721, 6.72], [5.906, 7.518, 11.998], [4.398, 3.665, 11.633], [3.577, 0.885, 5.927], [9.402, 0.945, 10.33], [5.525, 4.827, 11.955], [9.282, 8.967, 14.479], [8.545, 7.534, 8.313], [7.583, 5.724, 21.866], [2.855, 9.869, 19.404], [2.331, 6.844, 22.163], [4.033, 8.246, 17.337], [8.304, 6.154, 17.481], [9.333, 1.592, 22.164], [9.222, 4.099, 19.177], [7.581, 8.251, 21.674], [5.922, 7.319, 15.345], [4.081, 4.26, 23.263], [4.073, 3.003, 21.68], [5.831, 8.216, 23.626], [2.331, 1.595, 22.164], [7.526, 8.234, 18.518], [5.833, 6.842, 22.158], [4.08, 9.509, 23.261], [2.334, 5.41, 23.693], [2.684, 6.934, 19.586], [6.83, 4.605, 15.897], [0.578, 8.25, 21.677], [7.236, 10.184, 18.297], [0.8, 6.499, 15.0], [2.418, 5.89, 17.812], [5.834, 5.408, 23.687], [0.579, 3.001, 21.682], [7.526, 1.747, 17.872], [7.695, 2.782, 19.591], [5.832, 1.593, 22.163], [9.332, 2.965, 23.635], [2.329, 8.217, 23.632], [5.831, 0.157, 23.69], [2.332, 0.159, 23.691], [4.081, 0.478, 21.871], [7.581, 3.0, 21.679], [9.294, 6.851, 19.885], [7.708, 6.345, 15.531], [7.445, 6.205, 19.326], [0.439, 3.146, 19.594], [4.112, 1.09, 19.524], [2.051, 5.128, 15.861], [1.67, 4.358, 18.651], [0.581, 9.506, 23.262], [7.582, 9.505, 23.26], [9.332, 0.155, 23.691], [6.597, 4.363, 18.876], [4.28, 5.243, 17.339], [5.706, 6.959, 20.007], [1.038, 0.173, 18.648], [1.827, 10.258, 16.896], [7.582, 0.476, 21.873], [4.149, 8.262, 19.467], [5.425, 3.696, 17.161], [9.331, 8.214, 23.629], [9.566, 7.761, 18.05], [0.499, 1.958, 17.957], [7.583, 4.259, 23.26], [5.929, 1.764, 20.118], [9.33, 5.408, 23.689], [4.666, 3.051, 15.429], [0.582, 4.257, 23.266], [2.131, 1.679, 19.996], [5.83, 2.968, 23.631], [5.431, 9.964, 19.132], [0.582, 0.474, 21.872], [0.584, 5.723, 21.873], [2.33, 2.967, 23.636], [9.333, 6.842, 22.16], [4.073, 8.253, 21.677], [9.772, 9.717, 18.482], [4.08, 5.726, 21.872], [4.217, 2.187, 17.947], [9.386, 1.682, 20.098], [2.42, 7.79, 15.046], [4.211, 9.755, 15.196], [3.189, 6.564, 12.429], [9.533, 5.455, 15.163], [2.852, 9.063, 16.157], [9.171, 4.458, 12.956], [5.357, 8.746, 16.14], [6.048, 1.137, 14.54], [0.763, 7.058, 17.185], [3.69, 8.8, 12.937], [9.127, 3.458, 16.593], [4.262, 5.496, 14.702], [2.305, 2.519, 16.219], [6.558, 9.968, 16.511], [7.883, 8.992, 13.543], [3.028, 4.012, 12.412], [9.703, 0.029, 14.516]]}, "structure_after_r2SCAN": {"cell_angstrom": [10.5, 10.5, 29.0], "elements": "O O O O Si O O Si Si Si O O Si O O O O Si Si O O O O O Si Si O Si O O O O O Si Si Si O Si Si Si Si O O O O O O Si O O O O O O O O O O Si Si Si O O Si O O Si O O O Si O O O Hf O O Hf O O O Hf O O Hf O Hf Hf O O O O Hf Hf Hf O O O Hf Hf O O O O O O O Hf Hf Hf Hf O O Hf Hf O O O O Hf O O Hf Hf O Hf O Hf O O O Hf O O O O O O Hf O O O O O O O O O Al Sr Al Sr O Sr Sr Sr Sr O O O O", "tags": "01001011111001110110111010011010100000000111001001101010000100000110111021211212122221222112111221122222221111111222111112112112121212122222121111111111111111111", "positions_angstrom": [[6.782, 2.084, 7.546], [8.247, 8.242, 10.963], [2.41, 1.189, 8.344], [6.141, 0.869, 5.307], [9.672, 1.869, 14.088], [6.708, 7.78, 6.575], [7.781, 6.644, 13.205], [10.459, 2.013, 10.969], [0.145, 5.025, 9.825], [7.465, 8.012, 12.411], [0.911, 5.668, 13.138], [4.824, 8.987, 5.428], [7.979, 6.825, 6.993], [4.986, 2.342, 12.05], [4.594, 6.23, 9.863], [8.215, 2.549, 14.201], [10.348, 5.186, 8.229], [2.413, 0.472, 9.791], [8.375, 7.04, 9.89], [9.706, 1.882, 7.949], [1.406, 1.341, 10.707], [10.403, 8.326, 13.656], [10.135, 2.147, 12.506], [5.014, 4.557, 7.744], [5.199, 0.906, 11.24], [10.426, 5.354, 6.613], [1.465, 5.712, 6.161], [2.132, 5.577, 12.118], [2.059, 9.418, 9.433], [2.702, 5.34, 8.439], [10.283, 3.512, 10.334], [10.083, 3.88, 6.057], [0.201, 2.744, 14.918], [9.359, 0.531, 8.783], [7.016, 2.098, 5.934], [4.957, 0.007, 6.035], [5.346, 5.989, 5.485], [6.513, 0.741, 8.404], [1.21, 9.049, 8.067], [5.143, 7.518, 6.095], [9.977, 2.309, 6.403], [7.069, 6.1, 10.132], [8.901, 8.544, 15.752], [9.562, 6.069, 10.438], [9.336, 6.486, 6.118], [7.905, 10.429, 8.422], [3.745, 0.387, 10.673], [2.366, 6.455, 7.312], [0.948, 1.643, 6.068], [5.654, 10.431, 12.369], [6.088, 1.145, 9.902], [7.331, 5.355, 7.183], [1.51, 5.404, 10.599], [8.602, 1.874, 5.594], [4.076, 3.65, 10.055], [1.222, 7.476, 7.857], [6.362, 3.542, 5.534], [3.753, 7.246, 6.958], [2.174, 0.802, 6.748], [5.717, 6.286, 11.026], [5.979, 4.816, 6.463], [10.334, 9.829, 8.342], [5.356, 10.391, 7.633], [4.13, 4.898, 9.06], [1.809, 9.721, 6.72], [5.879, 7.672, 11.879], [4.364, 3.767, 11.661], [3.577, 0.885, 5.927], [9.395, 0.982, 10.316], [5.493, 4.935, 11.946], [9.271, 9.238, 14.307], [8.545, 7.534, 8.313], [7.542, 6.192, 21.693], [2.804, 10.287, 19.231], [2.29, 7.311, 21.99], [3.994, 8.608, 17.18], [8.26, 6.566, 17.364], [9.292, 2.059, 21.991], [9.195, 4.509, 19.001], [7.54, 8.718, 21.501], [5.915, 7.681, 15.2], [4.04, 4.727, 23.09], [4.032, 3.471, 21.506], [5.79, 8.684, 23.452], [2.29, 2.062, 21.991], [7.517, 8.67, 18.362], [5.792, 7.31, 21.984], [4.039, 9.976, 23.088], [2.293, 5.877, 23.519], [2.647, 7.35, 19.421], [6.814, 4.942, 15.775], [0.537, 8.717, 21.503], [7.193, 10.606, 18.157], [0.773, 6.856, 14.901], [2.427, 6.286, 17.67], [5.793, 5.876, 23.513], [0.538, 3.468, 21.508], [7.4, 2.209, 17.682], [7.655, 3.213, 19.436], [5.791, 2.06, 21.989], [9.291, 3.432, 23.461], [2.288, 8.684, 23.459], [5.79, 0.624, 23.516], [2.291, 0.626, 23.517], [4.04, 0.945, 21.697], [7.54, 3.468, 21.505], [9.274, 7.283, 19.724], [7.689, 6.672, 15.429], [7.411, 6.641, 19.206], [0.408, 3.565, 19.426], [4.066, 1.494, 19.375], [2.085, 5.527, 15.695], [1.646, 4.76, 18.472], [0.54, 9.973, 23.088], [7.541, 9.972, 23.086], [9.291, 0.622, 23.518], [6.566, 4.799, 18.738], [4.269, 5.567, 17.201], [5.665, 7.407, 19.833], [1.009, 0.595, 18.463], [1.807, 10.663, 16.721], [7.541, 0.943, 21.699], [4.102, 8.685, 19.327], [5.431, 4.02, 17.06], [9.29, 8.681, 23.456], [9.546, 8.161, 17.897], [0.468, 2.38, 17.779], [7.542, 4.726, 23.086], [5.889, 2.189, 19.937], [9.289, 5.875, 23.515], [4.674, 3.404, 15.292], [0.541, 4.724, 23.092], [2.087, 2.112, 19.821], [5.789, 3.435, 23.457], [5.385, 10.373, 18.961], [0.541, 0.941, 21.698], [0.542, 6.19, 21.699], [2.289, 3.435, 23.463], [9.292, 7.309, 21.986], [4.032, 8.72, 21.503], [9.765, 10.121, 18.285], [4.04, 6.194, 21.698], [4.152, 2.555, 17.778], [9.336, 2.102, 19.909], [2.358, 8.204, 14.876], [4.202, 10.104, 15.055], [3.229, 6.704, 12.327], [9.521, 5.776, 15.076], [2.823, 9.452, 16.002], [9.186, 4.681, 12.944], [5.34, 9.101, 16.009], [6.0, 1.448, 14.472], [0.745, 7.422, 17.027], [3.685, 8.978, 12.875], [9.101, 3.777, 16.476], [4.328, 5.782, 14.61], [2.284, 2.95, 16.065], [6.544, 10.326, 16.368], [7.876, 9.235, 13.383], [2.991, 4.144, 12.416], [9.687, 0.292, 14.433]]}, "run_times": ["melt and quench of 2 cells with the learned potential PET-MAD, 64 runs (161 atoms): 2,512 to 5,317 s each on 4 vCPUs (AMD EPYC, Intel Xeon).", "r²SCAN relaxation, 128 runs (161 atoms): 124 to 1,238 s each on 16 vCPUs (AMD EPYC, Intel Xeon).", "HSE06 single point, 4 runs (161 atoms): 548 to 778 s each on 16 vCPUs (AMD EPYC, Intel Xeon)."]}